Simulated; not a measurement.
{"formula": "YbCl2", "space_group": "Pbca", "property": "relaxed structure and ground state", "method": {"name": "BLYP", "program": "dft", "in_general": "The crystal is relaxed with density functional theory in a plane-wave PAW code, using BLYP, a GGA functional, with spin. DFT starts from a learned potential's guess (PET-MAD or PET-OMat) where that lies near the starting structure, and from the starting structure too where the guess goes far. A few collinear magnetic orders are tried wherever a moment survives, and the relaxation keeps the starting symmetry unless such an order lowers it. All this is at 0 K, for perfectly ordered crystals, without zero-point energy, spin–orbit coupling, a Hubbard U or long-range dispersion forces."}, "notes": ["Yb's 4f electrons are in the valence. Functionals often place such levels poorly, and we haven't tested BLYP on them."], "values": {"volume_Å3_per_atom": 27.45, "density_g_per_cm3": 4.92, "formation_energy_eV_per_atom": -2.329, "band_gap_eV": 0.76, "least_direct_gap_eV": 0.76, "magnetic_order": "none"}, "structure": {"cell": {"a": 6.881, "b": 13.555, "c": 7.063}, "sites": [["Yb", "8c", 0.2328, 0.1138, 0.0434], ["Cl", "8c", 0.0004, 0.0258, 0.7392], ["Cl", "8c", 0.1302, 0.7113, 0.3747]], "relaxed_in": "BLYP", "starting_structure": "a calculated one from the Materials Project", "before_relaxation": {"space_group": "Pbca", "cell": {"a": 6.635, "b": 13.047, "c": 6.851}, "sites": [["Yb", "8c", 0.2323, 0.1123, 0.0446], ["Cl", "8c", 0.0001, 0.0276, 0.7378], ["Cl", "8c", 0.1372, 0.7086, 0.379]]}}, "notes_on_the_results": {"notes": ["Relaxed YbCl₂: space group Pbca, 24 atoms in the primitive cell, 27.45 Å³ per atom, 4.92 g/cm³", "Neighbours: Yb has 7 Cl at 2.82 to 2.98 Å. Cl1 has 4 Yb at 2.92 to 2.98 Å. Cl2 has 3 Yb (1 at 2.82, 1 at 2.85 and 1 at 2.88 Å).", "DFT ends in this structure both from the starting structure and from a learned potential's guess.", "Formation energy: −2.329 eV per atom, from fcc Yb (space group Fm-3m) and Cl₂ molecules.", "Magnetism: no moments survive from a start with parallel spins.", "Band gap (BLYP): 0.76 eV, direct, at Γ. The valence bands are as high at the zone-boundary point k = (0.5, 0, 0), to within 0.01 eV. Here k is in the reciprocal axes of the conventional cell."]}, "run_times": {"this_calculation": ["BLYP single point, 4 runs (24 atoms): from 27 s (64 k-points) to 82 s (18 k-points, spin-polarised) on 4 vCPUs, summing to 3.6 min.", "BLYP relaxation (24 atoms, 36 k-points, 6 steps): 42 s on 16 vCPUs (AMD EPYC).", "BLYP relaxation, 2 runs (24 atoms, 18 k-points): 27 s (2 steps) and 59 s (4 steps) on 4 vCPUs (AMD EPYC).", "BLYP single point with band energies, 2 runs (24 atoms, 48 k-points): 11 s (bands at 18 k-points) and 22 s (bands at 72 k-points) on 16 vCPUs (AMD EPYC).", "Together these used 40 vCPU-minutes."]}}